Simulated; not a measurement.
{"formula": "Mg2NiO3", "space_group": "C2/m", "property": "effective masses", "method": {"name": "r²SCAN+U without spin–orbit coupling or phonons, as the bare bands' conductivity masses, averaged over each edge's carriers at 300 K", "program": "The DFT code and BoltzTraP2 26.3.1"}, "notes": ["A carrier's mass is the harmonic mean over directions.", "The distance to the next band is the least at one k-point, among the states within 0.1 eV of the edge.", "The moments are held in their order, which a real crystal may have lost at 300 K. Another order, even of nearly the same energy, can halve or double a heavy mass.", "Values are capped at 50 mₑ. A heavier mass is only rough, and the interpolation's noise can make it far too light.", "These masses can depend strongly on the U, and with the same U two codes differed by a quarter in one of our tests. Real carriers in such a crystal may hop as small polarons, which are left out.", "The remaining notes are on the crystal's structure and ground state.", "In our tests on oxides of divalent Mn or Ni, the gap in r²SCAN with a U was mostly too narrow, by up to 1.8 eV.", "r²SCAN+U can choose the wrong magnetic order, or give one to a crystal that really has none."], "caution": "Some of these results are doubtful; see the notes after them.", "structure": {"cell": {"a": 5.144, "b": 8.91, "c": 5.127, "beta": 109.53}, "sites": [["Mg", "2a", 0, 0, 0], ["Mg", "2d", 0, 0.5, 0.5], ["Mg", "4g", 0, 0.3317, 0], ["Ni", "4h", 0, 0.1664, 0.5], ["O", "4i", 0.2524, 0, 0.7525], ["O", "8j", 0.25, 0.3341, 0.7524]], "relaxed_in": "r²SCAN+U (U = 2.4 eV on Ni)", "starting_structure": "a calculated one from the Alexandria database"}, "values": {"electron_mass_mₑ": 5.6, "electron_masses_by_direction_mₑ": {"along b": 4.0, "along a": 4.2, "normal to the ab plane": 18}, "electron_density_of_states_mass_mₑ": 12, "effective_density_of_conduction_states_at_300_K_per_cm3": 1.1e+21, "distance_to_the_next_conduction_band_of_its_spin_eV": 0.0, "hole_mass_mₑ": 5.2, "hole_masses_by_direction_mₑ": {"along a": 3.5, "along b": 3.7, "normal to the ab plane": "over 50"}, "hole_density_of_states_mass_mₑ": 8.7, "effective_density_of_valence_states_at_300_K_per_cm3": 6.5e+20, "distance_to_the_next_valence_band_of_its_spin_eV": 0.0}, "ground_state": {"method": "r²SCAN+U", "program": "dft", "energy_above_hull_meV_per_atom": 7, "magnetic_order": "antiferromagnetic"}, "notes_on_the_results": {"notes": ["Holes: 3.50 mₑ along a, 3.66 along b and 64 normal to the ab plane, with a harmonic mean of 5.22. Their density-of-states mass, with all bands and valleys, is 8.74 mₑ. Two bands of one spin meet at the edge.", "The magnetic cell is twice as large as the crystal's primitive cell. That folds the bands, so the next band can be the same one, brought from another wavevector."], "on_the_method": {"known_error": "We have no test on magnets or on bands as narrow as its electrons' and holes', whose masses depend strongly on the functional and the U, and whose real carriers often hop as small polarons."}}, "run_times": {"this_property": ["r²SCAN+U single point with band energies, 6 runs (24 atoms, 196 k-points, spin-polarised): from 18 s (bands at 1 k-point) to 66 s (bands at 320 k-points) on 16 vCPUs, summing to 4.7 min.", "BoltzTraP2, band interpolation and Boltzmann transport (24 atoms, 18 bands, 538 irreducible k-points): 16 s on 4 vCPUs (AMD EPYC).", "Together these used 77 vCPU-minutes."]}}